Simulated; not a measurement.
{"formula": "Fe4CuZn5", "space_group": "P4/mmm", "property": "electric field gradients and quadrupole couplings", "method": {"name": "r²SCAN", "program": "dft", "known_error": "In our tests on 74 crystals, none a known magnet or with a U, 83 quadrupole couplings lay typically 10% from the measured ones, but small ones can be far off, and in four salts with nearly degenerate d orbitals Fe's Mössbauer splittings were mostly 1.6 to 3 times too large."}, "notes": ["The gradients are for atoms at rest. Vzz is the tensor's principal value of largest size. A coupling is the size of eQVzz/h, for the isotope's tabulated quadrupole moment Q (Stone, IAEA, INDC(NDS)-0833, 2021). A site's number counts its element's sites in the structure's order.", "The gradients are those of the magnetic state, whose order, uneven filling of the orbitals or slight distortion can give a site a gradient or an asymmetry that the structure's symmetry forbids. Where it makes a site's atoms differ, the largest is given. An NQR line leaves out the hyperfine field of that order, which would split it.", "The remaining notes are on the crystal's structure and ground state.", "r²SCAN puts the magnetic metals Cr, Fe and Co too low in energy beside many of their compounds, so one that has been made can seem unstable, most of all where that element is among its competing phases.", "r²SCAN can give a metal moments that are too large, or that the real one lacks, and can choose the wrong order."], "caution": "The crystal's structure or ground state is in some doubt; see the notes after the results.", "structure": {"cell": {"a": 2.552, "c": 19.193}, "sites": [["Fe", "2g", 0, 0, 0.1979], ["Fe", "2g", 0, 0, 0.3994], ["Cu", "1a", 0, 0, 0], ["Zn", "1d", 0.5, 0.5, 0.5], ["Zn", "2h", 0.5, 0.5, 0.0981], ["Zn", "2h", 0.5, 0.5, 0.2988]], "relaxed_in": "r²SCAN", "starting_structure": "a calculated one from the Alexandria database"}, "values": {"sites": {"Fe1": {"Vzz_1e21_V_per_m2": 4.48, "asymmetry": 0.0}, "Fe2": {"Vzz_1e21_V_per_m2": 4.13, "asymmetry": 0.0}, "Cu": {"Vzz_1e21_V_per_m2": 1.44, "asymmetry": 0.0, "Vzz_axis": "along c", "isotope": "63Cu", "quadrupole_coupling_size_MHz": 7.64, "highest_NQR_line_MHz": 3.82}, "Zn1": {"Vzz_1e21_V_per_m2": -4.5, "asymmetry": 0.0, "isotope": "67Zn", "quadrupole_coupling_size_MHz": 13.3, "highest_NQR_line_MHz": 3.98}, "Zn2": {"Vzz_1e21_V_per_m2": -2.54, "asymmetry": 0.0, "isotope": "67Zn", "quadrupole_coupling_size_MHz": 7.49, "highest_NQR_line_MHz": 2.25}, "Zn3": {"Vzz_1e21_V_per_m2": -4.45, "asymmetry": 0.0, "isotope": "67Zn", "quadrupole_coupling_size_MHz": 13.1, "highest_NQR_line_MHz": 3.94}}}, "ground_state": {"method": "r²SCAN", "program": "dft", "energy_above_hull_meV_per_atom": 22, "magnetic_order": "antiferromagnetic", "kind_of_order_is_decided_in_this_method": false}, "notes_on_the_results": {"notes": ["By Löwdin's projections, Cu's d orbitals hold 9.82 electrons, and dxy + dx²−y² − (dxz + dyz)/2 − dz² is 0.00, with z along the axis of Vzz. These counts move charge from anions to cations, so they compare only between sites with like neighbours, and to about 0.03 electron. A positive imbalance makes Vzz more positive, but uneven p orbitals, which aren't counted, often outweigh it.", "At Fe1, Fe2, Zn1, Zn2 and Zn3, a coarser mesh of k-points may change the gradient by up to a quarter, or by 0.04 × 10²¹ V/m² where it is small.", "The remaining notes are on the crystal's structure and ground state.", "The magnetic order is undecided, since the lowest states are too close to rank with confidence."]}, "run_times": {"this_property": ["r²SCAN single point with electric field gradients, 2 runs (20 atoms, spin-polarised): 39 s (392 k-points) and 66 s (784 k-points) on 16 vCPUs (AMD EPYC).", "r²SCAN single point (20 atoms, 392 k-points, spin-polarised): 47 s on 16 vCPUs (AMD EPYC).", "Together these used 41 vCPU-minutes."]}}